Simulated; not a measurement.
{"formula": "PdS2", "space_group": "Pbca", "property": "shifts of the vibrations at Γ with pressure", "method": {"name": "harmonic modes at Γ, from force constants by displacements in r²SCAN+rVV10, in cells with 1% less and more volume, with the shape and atoms relaxed", "program": "The DFT code, with our own scripts for the modes and their slopes", "known_error": "In our tests on 14 insulators without moments, half of 62 measured slopes, all under 10 cm⁻¹ per GPa, were met within 0.4, and nine in ten within 1.1."}, "notes": ["A Grüneisen parameter is −d ln ν/d ln V, and a slope is that times the frequency over the bulk modulus, both at zero pressure and 0 K.", "Under 50 cm⁻¹ neither a Grüneisen parameter nor a slope counts as a value, since a small error in the forces can change them much.", "In our tests, two codes' Grüneisen parameters differed by up to 0.15 for lines above 170 cm⁻¹, and mostly by up to 0.4 for those from 90 to 150, and none under 90 was compared. For a line near 90 cm⁻¹ that pressure softens fast, they were −5.9 and −4.4.", "Polar modes are taken at their transverse frequencies.", "The k-points can move a metal's low modes far: in our tests a denser mesh raised one by half in one metal, and made a large imaginary one real in another."], "caution": "The crystal's structure or ground state is in some doubt; see the notes after the results.", "values": {"highest_mode_slope_cm-1_per_GPa": 3.1, "highest_mode_gruneisen_parameter": 0.23, "least_gruneisen_parameter_of_modes_from_50_cm-1": -1.1, "modes": [{"frequency_cm-1": 25, "symmetry": "B1u", "allowed_in": "infrared", "gruneisen_parameter": null, "slope_cm-1_per_GPa": null, "kinetic_energy_and_motion": "Pd 64%, S 36%"}, {"frequency_cm-1": 34, "symmetry": "Au", "allowed_in": "neither Raman nor infrared", "gruneisen_parameter": null, "slope_cm-1_per_GPa": null, "kinetic_energy_and_motion": "Pd 64%, S 36%"}, {"frequency_cm-1": 58, "symmetry": "B2u", "allowed_in": "infrared", "gruneisen_parameter": 4.1, "slope_cm-1_per_GPa": 6.9, "kinetic_energy_and_motion": "Pd 82%, S 18%"}, {"frequency_cm-1": 90, "symmetry": "Au", "allowed_in": "neither Raman nor infrared", "gruneisen_parameter": -1.1, "slope_cm-1_per_GPa": -2.7, "kinetic_energy_and_motion": "Pd 97%"}, {"frequency_cm-1": 91, "symmetry": "B3u", "allowed_in": "infrared", "gruneisen_parameter": -1.1, "slope_cm-1_per_GPa": -3.0, "kinetic_energy_and_motion": "Pd 97%"}, {"frequency_cm-1": 152, "symmetry": "B1u", "allowed_in": "infrared", "gruneisen_parameter": -0.5, "slope_cm-1_per_GPa": -2.3, "kinetic_energy_and_motion": "Pd 76%, S 24%"}, {"frequency_cm-1": 158, "symmetry": "B2u", "allowed_in": "infrared", "gruneisen_parameter": 0.0, "slope_cm-1_per_GPa": -0.1, "kinetic_energy_and_motion": "Pd 76%, S 24%"}, {"frequency_cm-1": 161, "symmetry": "Au", "allowed_in": "neither Raman nor infrared", "gruneisen_parameter": 0.0, "slope_cm-1_per_GPa": 0.0, "kinetic_energy_and_motion": "S 54%, Pd 46%"}, {"frequency_cm-1": 162, "symmetry": "B3u", "allowed_in": "infrared", "gruneisen_parameter": 0.0, "slope_cm-1_per_GPa": 0.1, "kinetic_energy_and_motion": "S 50%, Pd 50%"}, {"frequency_cm-1": 179, "symmetry": "Au", "allowed_in": "neither Raman nor infrared", "gruneisen_parameter": 0.01, "slope_cm-1_per_GPa": 0.1, "kinetic_energy_and_motion": "S 60%, Pd 40%"}, {"frequency_cm-1": 180, "symmetry": "B3u", "allowed_in": "infrared", "gruneisen_parameter": -0.05, "slope_cm-1_per_GPa": -0.2, "kinetic_energy_and_motion": "S 63%, Pd 37%"}, {"frequency_cm-1": 194, "symmetry": "B1u", "allowed_in": "infrared", "gruneisen_parameter": -0.44, "slope_cm-1_per_GPa": -2.5, "kinetic_energy_and_motion": "S 62%, Pd 38%"}, {"frequency_cm-1": 210, "symmetry": "B2u", "allowed_in": "infrared", "gruneisen_parameter": 0.09, "slope_cm-1_per_GPa": 0.6, "kinetic_energy_and_motion": "S 83%, Pd 17%"}, {"frequency_cm-1": 242, "symmetry": "Ag", "allowed_in": "Raman", "gruneisen_parameter": 0.16, "slope_cm-1_per_GPa": 1.1, "kinetic_energy_and_motion": "S 100%"}, {"frequency_cm-1": 244, "symmetry": "B2g", "allowed_in": "Raman", "gruneisen_parameter": 0.19, "slope_cm-1_per_GPa": 1.3, "kinetic_energy_and_motion": "S 100%"}, {"frequency_cm-1": 244, "symmetry": "B1g", "allowed_in": "Raman", "gruneisen_parameter": 0.18, "slope_cm-1_per_GPa": 1.2, "kinetic_energy_and_motion": "S 100%"}, {"frequency_cm-1": 250, "symmetry": "B3g", "allowed_in": "Raman", "gruneisen_parameter": 0.53, "slope_cm-1_per_GPa": 3.8, "kinetic_energy_and_motion": "S 100%"}, {"frequency_cm-1": 292, "symmetry": "B2u", "allowed_in": "infrared", "gruneisen_parameter": 0.24, "slope_cm-1_per_GPa": 2.0, "kinetic_energy_and_motion": "S 73%, Pd 27%"}, {"frequency_cm-1": 292, "symmetry": "Au", "allowed_in": "neither Raman nor infrared", "gruneisen_parameter": 0.18, "slope_cm-1_per_GPa": 1.5, "kinetic_energy_and_motion": "S 80%, Pd 20%"}, {"frequency_cm-1": 294, "symmetry": "B3u", "allowed_in": "infrared", "gruneisen_parameter": 0.17, "slope_cm-1_per_GPa": 1.4, "kinetic_energy_and_motion": "S 76%, Pd 24%"}, {"frequency_cm-1": 296, "symmetry": "B1u", "allowed_in": "infrared", "gruneisen_parameter": 0.31, "slope_cm-1_per_GPa": 2.6, "kinetic_energy_and_motion": "S 74%, Pd 26%"}, {"frequency_cm-1": 331, "symmetry": "B2u", "allowed_in": "infrared", "gruneisen_parameter": 0.17, "slope_cm-1_per_GPa": 1.6, "kinetic_energy_and_motion": "S 65%, Pd 35%"}, {"frequency_cm-1": 337, "symmetry": "B1u", "allowed_in": "infrared", "gruneisen_parameter": 0.35, "slope_cm-1_per_GPa": 3.3, "kinetic_energy_and_motion": "S 66%, Pd 34%"}, {"frequency_cm-1": 338, "symmetry": "B3u", "allowed_in": "infrared", "gruneisen_parameter": 0.25, "slope_cm-1_per_GPa": 2.4, "kinetic_energy_and_motion": "S 70%, Pd 30%"}, {"frequency_cm-1": 340, "symmetry": "Au", "allowed_in": "neither Raman nor infrared", "gruneisen_parameter": 0.33, "slope_cm-1_per_GPa": 3.2, "kinetic_energy_and_motion": "S 68%, Pd 32%"}, {"frequency_cm-1": 351, "symmetry": "B3g", "allowed_in": "Raman", "gruneisen_parameter": 0.05, "slope_cm-1_per_GPa": 0.5, "kinetic_energy_and_motion": "S 100%"}, {"frequency_cm-1": 351, "symmetry": "Ag", "allowed_in": "Raman", "gruneisen_parameter": 0.05, "slope_cm-1_per_GPa": 0.5, "kinetic_energy_and_motion": "S 100%"}, {"frequency_cm-1": 380, "symmetry": "B2g", "allowed_in": "Raman", "gruneisen_parameter": 0.11, "slope_cm-1_per_GPa": 1.2, "kinetic_energy_and_motion": "S 100%"}, {"frequency_cm-1": 383, "symmetry": "B1g", "allowed_in": "Raman", "gruneisen_parameter": 0.17, "slope_cm-1_per_GPa": 1.9, "kinetic_energy_and_motion": "S 100%"}, {"frequency_cm-1": 453, "symmetry": "B3g", "allowed_in": "Raman", "gruneisen_parameter": 0.09, "slope_cm-1_per_GPa": 1.2, "kinetic_energy_and_motion": "S 100%; stretches S–S"}, {"frequency_cm-1": 456, "symmetry": "Ag", "allowed_in": "Raman", "gruneisen_parameter": 0.05, "slope_cm-1_per_GPa": 0.6, "kinetic_energy_and_motion": "S 100%; stretches S–S"}, {"frequency_cm-1": 476, "symmetry": "B2g", "allowed_in": "Raman", "gruneisen_parameter": 0.25, "slope_cm-1_per_GPa": 3.4, "kinetic_energy_and_motion": "S 100%; stretches S–S"}, {"frequency_cm-1": 476, "symmetry": "B1g", "allowed_in": "Raman", "gruneisen_parameter": 0.23, "slope_cm-1_per_GPa": 3.1, "kinetic_energy_and_motion": "S 100%; stretches S–S"}], "bulk_modulus_GPa": 35, "percent_change_of_axes_for_1_percent_of_volume": {"a": 0.03, "b": 0.05, "c": 0.92}}, "structure": {"cell": {"a": 5.479, "b": 5.562, "c": 7.511}, "sites": [["Pd", "4a", 0, 0, 0], ["S", "8c", 0.1049, 0.1104, 0.4175]], "relaxed_in": "r²SCAN+rVV10", "starting_structure": "a measured one from the Crystallography Open Database"}, "ground_state": {"method": "r²SCAN+rVV10", "program": "dft", "energy_above_hull_meV_per_atom": 0, "magnetic_order": "none"}, "notes_on_the_results": {"notes": ["A separate calculation of its harmonic spectrum, by frozen waves, found no imaginary mode at its own wavevectors.", "The remaining notes are on the crystal's structure and ground state.", "Learned potentials relaxed some other structures of this formula and put them higher, and DFT didn't calculate them, so one may still be lower.", "In r²SCAN+rVV10, a gap as narrow as this crystal's is often half the real one, or less."]}, "run_times": {"this_property": ["r²SCAN+rVV10 relaxation in a fixed cell, 6 runs (12 atoms, 200 k-points): from 7 s (1 step) to 11 s (3 steps) on 16 vCPUs (AMD EPYC), summing to 54 s.", "r²SCAN+rVV10 finite-difference Γ-point phonons with their ground state, 3 runs (12 atoms, 392 k-points): 4.7 to 5.3 min each on 16 vCPUs (AMD EPYC), summing to 15 min.", "Together these used 4.3 vCPU-hours."]}}